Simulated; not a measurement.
{"formula": "Cs2AgVBr6", "space_group": "Fm-3m", "property": "magnetic ground state among collinear orders", "method": {"name": "r²SCAN+U+rVV10 (U = 1 eV on V)", "program": "dft", "known_error": "On oxides and halides with a U in our tests, it told rightly whether a magnet has a net moment or is an antiferromagnet in 158 of 184, missed measured ordered moments by 0.3 μB on average, and gave an order to 10 of 11 that really have none. Its competing phases and elements may have used any of our builds. Put on one zero, their energies agreed within 0.13 meV per atom in nine of ten, but about one magnetic run in fifty ended in another state."}, "notes": ["The moments are spins alone, and a site's is that within a sphere whose radius is about 0.4 of its atom's shortest bond.", "In our tests on five chlorides and bromides, the gap in r²SCAN with a U was up to 1.5 eV too narrow."], "caution": "Some of these results are doubtful; see the notes after them.", "values": {"magnetic_order": "antiferromagnetic", "kind_of_order_is_decided_in_this_method": true, "net_moment_μB_per_formula_unit": 0.0, "site_moments_μB": {"V": [1.87, -1.87]}, "list_of_orders": [{"order": "the ground state's order (spins opposed in half of the V–V pairs at 7.60 Å)", "energy_meV_per_magnetic_atom": -1.6}, {"order": "spins opposed in 2/3 of the V–V pairs at 7.60 Å", "energy_meV_per_magnetic_atom": -1.4}, {"order": "parallel spins", "energy_meV_per_magnetic_atom": 0}, {"order": "no moments", "energy_meV_per_magnetic_atom": 1923}]}, "structure": {"cell": {"a": 10.742}, "sites": [["Cs", "8c", 0.25, 0.25, 0.25], ["Ag", "4a", 0, 0, 0], ["V", "4b", 0.5, 0.5, 0.5], ["Br", "24e", 0.2616, 0, 0]], "relaxed_in": "r²SCAN+U+rVV10 (U = 1 eV on V)", "starting_structure": "a calculated one from the Open Quantum Materials Database"}, "ground_state": {"method": "r²SCAN+U+rVV10", "program": "dft", "energy_above_hull_meV_per_atom": 5}, "notes_on_the_results": {"notes": ["By their coarse meshes of k-points, the list's energies can be several meV off.", "Spins are opposed in half of the V–V pairs at 7.60 Å and in all at 10.74 Å. The spins form alternating (111) layers, 6.2 Å apart. With its spins parallel, the net moment is 2.00 μB per formula unit, which counts the spin outside the spheres too. The spins lie 7.6 Å or more apart and hardly couple, so they would be paramagnetic at all but the lowest temperatures.", "This is the lowest state found from four collinear starts. The list's distances and energies, per V, are from rougher runs with fewer k-points, on the structure relaxed from parallel spins. With the full k-points, and relaxed only where that promised a gain, this state lies 1.5 meV per V below parallel spins. Relaxing this order promised next to no gain, so its structure is the one to which the parallel start relaxed.", "The electrons with a U may settle in several states, and this is the lowest that a search found in this cell. The orbitals with a U have less symmetry than the starting structure, and the atoms were free to follow. A run that starts from free atoms' orbitals, with high parallel spins, ends instead in a metal. That lies 45 meV per atom above the lowest state that a search of the orbitals finds, with both on a starting guess that a learned potential had relaxed and DFT hadn't."]}}